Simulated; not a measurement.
{"formula": "KCu3P3O8F6", "space_group": "C2/c", "property": "magnetic ground state among collinear orders", "method": {"name": "r²SCAN+U (U = 3 eV on Cu)", "program": "dft", "known_error": "It can choose the wrong order, or give one to a crystal that really has none, and on three antiferromagnets of divalent Cu in our tests, r²SCAN with a U made the strongest coupling 1.3 to 1.9 times the measured one. Its competing phases and elements may have used any of our builds. Put on one zero, their energies agreed within 0.13 meV per atom in nine of ten, but about one magnetic run in fifty ended in another state."}, "notes": ["The moments are spins alone, and a site's is that within a sphere whose radius is about 0.4 of its atom's shortest bond.", "A label such as Cu1 counts that element's sites, in the structure's order.", "In our tests on ten oxides and oxychlorides of divalent Cu, the gap in r²SCAN with a U missed measured ones by 0.4 eV on average, and was from 1.0 too narrow to 0.4 too wide."], "caution": "Some of these results are doubtful; see the notes after them.", "structure": {"cell": {"a": 19.052, "b": 7.609, "c": 7.718, "beta": 102.37}, "sites": [["K", "4e", 0, 0.1752, 0.25], ["Cu", "4c", 0.25, 0.25, 0], ["Cu", "8f", 0.1637, 0.4725, 0.3149], ["P", "4e", 0, 0.6286, 0.25], ["P", "8f", 0.1729, 0.173, 0.5887], ["O", "8f", 0.0606, 0.4709, 0.7065], ["O", "8f", 0.1325, 0.2671, 0.4254], ["O", "8f", 0.1941, 0.2915, 0.7511], ["O", "8f", 0.2329, 0.0548, 0.5621], ["F", "8f", 0.0273, 0.2354, 0.9006], ["F", "8f", 0.1131, 0.0469, 0.6339], ["F", "8f", 0.1706, 0.349, 0.0704]], "relaxed_in": "r²SCAN+U (U = 3 eV on Cu)", "starting_structure": "a calculated one from the Materials Project"}, "values": {"magnetic_order": "ferromagnetic", "kind_of_order_is_decided_in_this_method": false, "net_moment_μB_per_formula_unit": 3.0, "magnetisation_T": 0.13, "site_moments_μB": {"Cu1": 0.77, "Cu2": 0.79, "O2": 0.05, "O3": 0.07, "O4": 0.04, "F3": 0.06}, "list_of_orders": [{"order": "parallel spins", "energy_meV_per_magnetic_atom": 0}, {"order": "spins opposed in none of the Cu1–Cu2 pairs at 2.86 Å, none of the Cu1–Cu1 pairs at 5.42 Å and all of the Cu2–Cu2 pairs at 6.10 Å", "energy_meV_per_magnetic_atom": 0.1}, {"order": "spins opposed in half of the Cu1–Cu2 pairs at 2.86 Å, half of the Cu1–Cu1 pairs at 5.42 Å and half of the Cu2–Cu2 pairs at 6.10 Å", "energy_meV_per_magnetic_atom": 0.4}, {"order": "spins opposed in all of the Cu1–Cu2 pairs at 2.86 Å, all of the Cu1–Cu1 pairs at 5.42 Å and none of the Cu2–Cu2 pairs at 6.10 Å", "energy_meV_per_magnetic_atom": 1.4}]}, "ground_state": {"method": "r²SCAN+U", "program": "dft", "energy_above_hull_meV_per_atom": 19}, "notes_on_the_results": {"notes": ["By their coarse meshes of k-points, the list's energies can be several meV off.", "The magnetic order is undecided, since the lowest states are too close to rank with confidence. One of them has opposed spins and no net moment, and the values are for another.", "This is the lowest state found from 22 collinear starts. The list's distances and energies, per Cu, are from rougher runs with fewer k-points, on the structure relaxed from parallel spins. With the full k-points, and relaxed only where that promised a gain, the best other state lies 0.1 meV per Cu higher. In the rougher runs, an opposed order at +1.5 meV per Cu has a gap in r²SCAN+U that is 0.14 eV wider than parallel spins'. The list leaves out further states, from +0.6 up.", "The electrons with a U may settle in several states, and this is the lowest that a search found in this cell."]}}